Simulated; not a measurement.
{"formula": "AgAu6Zn4", "space_group": "I-42m", "property": "plasma frequency and Fermi velocity", "method": {"name": "r²SCAN", "program": "The DFT code and BoltzTraP2 26.3.1", "known_error": "In our tests on 28 metals, its plasma frequencies missed the measured ones by 13% in the median and were mostly too high, most of all in the magnets Fe and FeSn, at 1.7 and 2.6 times the measured."}, "notes": ["BoltzTraP2 interpolated the bands from 712 irreducible k-points. The sums over the Fermi surface are at 300 K, without spin–orbit coupling. The plasma frequency is Drude's, unscreened. All electrons are taken to have one mean free path λ, which isn't calculated. Correlations that make electrons heavier are left out."], "structure": {"cell": {"a": 5.344, "c": 13.415}, "sites": [["Ag", "2a", 0, 0, 0], ["Au", "4c", 0, 0.5, 0], ["Au", "8i", 0.2313, 0.2313, 0.1747], ["Zn", "8i", 0.2147, 0.2147, 0.3647]], "relaxed_in": "r²SCAN", "starting_structure": "a calculated one from the Alexandria database"}, "values": {"plasma_frequency_eV": 5.38, "rms_fermi_velocity_1e5_m_per_s": 8.67, "resistivity_times_mean_free_path_1e-16_ohm_m2": 16.1, "lowest_plasma_frequency_eV": 5.26, "highest_plasma_frequency_eV": 5.43, "resistivity_times_mean_free_path_along_best_axis_1e-16_ohm_m2": 15.6, "resistivity_times_mean_free_path_along_worst_axis_1e-16_ohm_m2": 16.4}, "ground_state": {"method": "r²SCAN", "program": "dft", "energy_above_hull_meV_per_atom": 93, "magnetic_order": "none"}, "notes_on_the_results": {"notes": ["The plasma frequency is 5.43 eV in the ab plane and 5.26 along c, with a root mean square of 5.38. On their own k-mesh, these sums have 0.26 states per eV and atom at the Fermi level.", "The resistivity times λ is 16.4 × 10⁻¹⁶ Ω m² in the ab plane and 15.6 along c, with a harmonic mean of 16.1."]}, "run_times": {"this_property": ["r²SCAN single point with band energies (11 atoms, 243 k-points, bands at 46 k-points): 19 s on 4 vCPUs (AMD EPYC).", "r²SCAN single point with band energies, 6 runs (11 atoms, 243 k-points): from 18 s (bands at 320 k-points) to 42 s (bands at 712 k-points) on 16 vCPUs, summing to 2.4 min.", "BoltzTraP2, band interpolation and Boltzmann transport, 4 runs (11 atoms, 6 bands): from 11 s (46 irreducible k-points) to 17 s (712 irreducible k-points) on 4 vCPUs (Intel Xeon), summing to 57 s.", "Together these used 43 vCPU-minutes."]}}